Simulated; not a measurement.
{"material": "amorphous Al₆₉B₁₆Si₁₅ oxide", "family": "silicate glasses and oxynitrides", "design": {"base": "Al", "second": "B", "second_percent": 16, "third": "Si", "third_percent": 15, "fourth": null, "fourth_percent": 0, "nitrogen": 0}, "nominal_atomic_percent": {"Al": 26.8, "B": 6.21, "O": 61.17, "Si": 5.83}, "method": "One cell of this glass, which learned potentials quenched from the melt and DFT then relaxed. One cell's values scatter about the glass's. Springs kept the hot anions from pairing. So fast a quench leaves more disorder than a real glass has, and the composition may really crystallise or unmix. VASP then calculated the cells in r²SCAN+rVV10 at one k-point, without spin. A cell counts as relaxed if no force is over 0.15 eV/Å. A learned potential proposes how the ions follow a strain or a field, and directions in which it slides are pinned. That can leave one cell's modulus a fifth too high. The moduli are Voigt's averages, an upper bound. Neighbours are counted within 1.32 times the cation's usual distance to its three nearest anions, and their means are over the cations. The mean bond length averages each kind of bond's median. The formation energy is from the elements' crystals and molecules, whose runs had their own cutoff and k-meshes, with no correction. The electrons' responses are plain r²SCAN's. The spectrum is of independent electrons on a finer mesh, with the empty bands raised by HSE06's shift. Tauc's line is fitted where α is 30,000 to 200,000 per cm, and no gap is given where it ends well below the cells' lowest transitions. The index is at 633 nm, from ε∞ in a finite field, with that spectrum's dispersion.", "check_against_measurements": {"summary": "Against measurements on dense films and bulk glasses of oxides and oxynitrides, this method's mean error, and its root-mean-square error in a change, were: density 1% low and 5% (45 cases); Young's modulus 18% low and 21% (29 cases); index 1% high and 3% (34 cases); dielectric constant κ 3% low and 37% (76 cases); Tauc gap 13% low and 23% (31 cases, and 1 with no value). Over amorphous materials of all sorts, they were 1% high and 2% for 50 bond lengths, and 1% high and 13% for 53 coordination numbers. No formation energy or thermal conductivity was compared.", "properties": {"density": {"bar": "met", "least_change_taken_as_resolved": "12%"}, "Young's modulus": {"bar": "missed, with an error in a change of 21% (23% among films), against a bar of 11% and 64% for predicting no change", "least_change_taken_as_resolved": "26%"}, "refractive index": {"bar": "missed, with an error in a change of 4.1% among films, against a bar of 3.5% and 19% for predicting no change", "least_change_taken_as_resolved": "7%"}, "dielectric constant κ": {"bar": "missed, with an error in a change of 37% (45% among films), against a bar of 15% and 90% for predicting no change", "least_change_taken_as_resolved": "45%"}, "Tauc gap": {"bar": "missed, with an error in a change of 23%, against a bar of 9% and 39% for predicting no change", "least_change_taken_as_resolved": "26%"}, "mean bond length": {"bar": "missed, with an error in a change of 2.7% among films, against a bar of 2% and 22% for predicting no change", "least_change_taken_as_resolved": "4%"}, "mean coordination number": {"bar": "missed, with an error in a change of 13% (15% among films), against a bar of 10% and 69% for predicting no change", "least_change_taken_as_resolved": "17%"}}}, "atoms_in_the_cell": {"Al": 26, "B": 6, "O": 60, "Si": 6}, "density_g_per_cm3": 3.043, "youngs_modulus_gpa": 123.696, "mean_coordination": 4.316, "mean_bond_length_angstrom": 1.739, "formation_energy_ev_per_atom": -3.05, "bulk_modulus_gpa": 102.331, "shear_modulus_gpa": 47.629, "failures": [], "structure_from_the_learned_potential": {"cubic_cell_side_angstrom": 10.128, "positions_angstrom": {"Al": [[7.441, 9.789, 4.971], [0.836, 4.059, 0.746], [9.755, 8.938, 3.319], [9.651, 2.146, 2.766], [5.436, 8.43, 0.079], [4.258, 1.066, 4.008], [6.663, 10.097, 2.526], [9.568, 6.608, 5.045], [8.579, 4.988, 7.184], [1.657, 4.159, 7.674], [1.386, 1.435, 5.506], [6.307, 6.598, 5.289], [5.666, 9.239, 7.157], [4.188, 5.056, 6.888], [8.774, 1.039, 9.911], [3.025, 9.242, 8.635], [0.692, 1.295, 8.165], [9.791, 6.863, 1.517], [4.213, 1.86, 6.636], [7.428, 2.061, 7.592], [6.817, 3.055, 2.371], [3.966, 6.119, 9.654], [8.59, 2.389, 5.146], [0.176, 8.868, 9.977], [0.921, 6.721, 8.328], [3.183, 2.467, 9.165]], "B": [[2.237, 2.666, 3.034], [8.083, 4.834, 0.855], [6.308, 4.595, 8.375], [3.765, 7.852, 6.071], [5.399, 3.757, 4.674], [7.877, 8.862, 8.738]], "O": [[2.51, 5.773, 8.465], [0.136, 5.147, 7.743], [9.55, 7.146, 3.375], [7.0, 1.36, 9.395], [4.856, 10.095, 10.121], [2.959, 7.951, 5.015], [6.224, 3.332, 7.939], [8.312, 3.44, 6.453], [1.441, 8.486, 8.657], [1.654, 3.349, 9.456], [9.1, 8.843, 5.176], [3.312, 5.35, 0.958], [10.063, 1.629, 4.441], [3.116, 0.966, 5.5], [5.501, 0.835, 7.253], [3.89, 7.913, 9.494], [8.674, 8.793, 7.648], [6.98, 4.111, 1.016], [6.184, 1.466, 1.704], [3.338, 2.042, 2.757], [9.083, 1.8, 8.331], [6.496, 8.593, 1.611], [1.957, 3.042, 4.378], [8.86, 1.621, 1.382], [4.61, 6.785, 6.247], [1.11, 2.908, 2.165], [0.313, 5.093, 4.8], [1.142, 2.558, 6.921], [8.037, 6.147, 5.84], [4.874, 2.572, 5.132], [6.462, 8.484, 5.773], [5.517, 4.793, 5.589], [8.207, 2.943, 3.493], [2.788, 5.265, 3.573], [0.037, 8.629, 1.587], [7.797, 1.056, 6.009], [8.218, 9.874, 3.279], [5.065, 5.305, 8.471], [7.46, 5.298, 8.488], [2.699, 0.892, 8.492], [0.975, 5.611, 1.702], [6.515, 8.578, 8.644], [5.983, 0.415, 4.081], [0.426, 0.486, 9.737], [2.588, 7.581, 2.416], [3.576, 3.269, 7.588], [3.897, 8.85, 7.057], [1.243, 9.492, 3.823], [4.57, 2.561, 10.126], [3.838, 9.678, 3.179], [5.537, 6.668, 0.688], [8.427, 9.305, 9.886], [8.022, 6.226, 1.387], [9.285, 4.36, 0.517], [0.654, 0.117, 6.701], [0.426, 7.394, 6.531], [10.047, 7.036, 9.811], [5.714, 3.877, 3.394], [2.534, 4.905, 6.138], [6.319, 6.735, 3.498]], "Si": [[2.517, 6.003, 2.165], [6.551, 6.923, 1.937], [5.623, 1.38, 0.125], [2.652, 8.73, 3.587], [9.896, 8.894, 6.582], [1.83, 4.657, 4.719]]}}, "structure_relaxed_by_dft": {"cubic_cell_side_angstrom": 10.112, "positions_angstrom": {"Al": [[7.435, 9.761, 4.966], [0.83, 4.051, 0.741], [9.748, 8.918, 3.303], [9.631, 2.154, 2.762], [5.418, 8.409, 0.078], [4.262, 1.071, 4.0], [6.659, 10.083, 2.526], [9.539, 6.611, 5.034], [8.564, 4.984, 7.177], [1.649, 4.157, 7.66], [1.387, 1.441, 5.497], [6.291, 6.585, 5.29], [5.661, 9.222, 7.151], [4.177, 5.048, 6.881], [8.764, 1.036, 9.898], [3.027, 9.238, 8.641], [0.696, 1.297, 8.15], [9.771, 6.85, 1.511], [4.214, 1.852, 6.625], [7.418, 2.051, 7.584], [6.795, 3.055, 2.355], [3.955, 6.099, 9.64], [8.576, 2.386, 5.142], [0.191, 8.855, 9.961], [0.921, 6.709, 8.314], [3.176, 2.469, 9.147]], "B": [[2.237, 2.664, 3.025], [8.064, 4.827, 0.823], [6.299, 4.586, 8.382], [3.753, 7.847, 6.07], [5.389, 3.758, 4.659], [7.866, 8.838, 8.731]], "O": [[2.503, 5.759, 8.455], [0.132, 5.137, 7.732], [9.531, 7.126, 3.358], [6.988, 1.337, 9.381], [4.825, 10.072, 10.08], [2.955, 7.945, 5.007], [6.223, 3.322, 7.948], [8.286, 3.438, 6.444], [1.443, 8.475, 8.64], [1.649, 3.348, 9.438], [9.089, 8.795, 5.165], [3.317, 5.321, 0.96], [10.048, 1.636, 4.432], [3.113, 0.966, 5.488], [5.51, 0.837, 7.237], [3.872, 7.886, 9.483], [8.659, 8.779, 7.634], [6.962, 4.098, 0.992], [6.162, 1.459, 1.702], [3.342, 2.044, 2.748], [9.07, 1.798, 8.319], [6.477, 8.586, 1.605], [1.955, 3.04, 4.372], [8.838, 1.628, 1.381], [4.598, 6.778, 6.251], [1.107, 2.907, 2.158], [0.3, 5.09, 4.794], [1.142, 2.56, 6.909], [8.016, 6.141, 5.844], [4.875, 2.566, 5.122], [6.449, 8.465, 5.766], [5.509, 4.792, 5.581], [8.175, 2.932, 3.492], [2.781, 5.262, 3.57], [0.05, 8.615, 1.582], [7.806, 1.04, 6.004], [8.209, 9.842, 3.274], [5.053, 5.296, 8.463], [7.454, 5.297, 8.493], [2.688, 0.898, 8.472], [0.976, 5.602, 1.691], [6.5, 8.554, 8.637], [5.982, 0.414, 4.084], [0.432, 0.489, 9.723], [2.596, 7.57, 2.404], [3.576, 3.267, 7.57], [3.889, 8.847, 7.056], [1.242, 9.477, 3.817], [4.56, 2.561, 10.109], [3.846, 9.668, 3.169], [5.519, 6.651, 0.694], [8.422, 9.286, 9.876], [8.004, 6.22, 1.371], [9.27, 4.354, 0.492], [0.648, 0.124, 6.684], [0.436, 7.373, 6.524], [10.024, 7.025, 9.79], [5.689, 3.877, 3.373], [2.528, 4.903, 6.13], [6.318, 6.729, 3.501]], "Si": [[2.518, 5.991, 2.157], [6.539, 6.911, 1.937], [5.606, 1.373, 0.121], [2.655, 8.722, 3.577], [9.886, 8.875, 6.574], [1.819, 4.655, 4.714]]}}, "run_times": ["melt and quench on the learned potential PET-MAD-S 1.6 (with VASP's single points, to correct its pressure), 6 runs (98 to 103 atoms): 3,797 to 9,754 s each on 4 vCPUs (AMD EPYC).", "r²SCAN+rVV10 relaxation in VASP, 6 runs (98 to 103 atoms): 227 to 373 s each on 16 vCPUs (AMD EPYC, Intel Xeon).", "r²SCAN response to a field in VASP, 4 runs (98 to 103 atoms): 552 to 827 s each on 16 vCPUs (AMD EPYC, Intel Xeon).", "r²SCAN+rVV10 force constants in VASP, 4 runs (98 to 103 atoms): 405 to 591 s each on 16 vCPUs (AMD EPYC).", "r²SCAN+rVV10 elastic constants in VASP, 6 runs (98 to 103 atoms): 530 to 766 s each on 16 vCPUs (AMD EPYC, Intel Xeon).", "HSE06 levels in VASP, 4 runs (98 to 103 atoms): 74 to 150 s each on 16 vCPUs (AMD EPYC, Intel Xeon).", "r²SCAN optical spectrum in VASP, 4 runs (98 to 103 atoms): 278 to 760 s each on 16 vCPUs (AMD EPYC, Intel Xeon)."]}